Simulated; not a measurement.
{"formula": "SrLaAl", "space_group": "P6_3/mmc", "property": "plasma frequency and Fermi velocity", "method": {"name": "r²SCAN", "program": "The DFT code and BoltzTraP2 26.3.1", "known_error": "In our tests on 28 metals, its plasma frequencies missed the measured ones by 13% in the median and were mostly too high, most of all in the magnets Fe and FeSn, at 1.7 and 2.6 times the measured."}, "notes": ["BoltzTraP2 interpolated the bands from 560 irreducible k-points. The sums over the Fermi surface are at 300 K, without spin–orbit coupling. The plasma frequency is Drude's, unscreened. All electrons are taken to have one mean free path λ, which isn't calculated. Correlations that make electrons heavier are left out."], "caution": "Some of these results are doubtful; see the notes after them.", "values": {"plasma_frequency_eV": 1.23, "rms_fermi_velocity_1e5_m_per_s": 3.04, "resistivity_times_mean_free_path_1e-16_ohm_m2": 106, "lowest_plasma_frequency_eV": 1.17, "highest_plasma_frequency_eV": 1.36, "resistivity_times_mean_free_path_along_best_axis_1e-16_ohm_m2": 78.6, "resistivity_times_mean_free_path_along_worst_axis_1e-16_ohm_m2": 129}, "structure": {"cell": {"a": 5.583, "c": 7.282}, "sites": [["Sr", "2a", 0, 0, 0], ["La", "2c", "1/3", "2/3", 0.25], ["Al", "2d", "1/3", "2/3", 0.75]], "relaxed_in": "r²SCAN", "starting_structure": "a calculated one from the Alexandria database"}, "ground_state": {"method": "r²SCAN", "program": "dft", "energy_above_hull_meV_per_atom": 72, "magnetic_order": "none"}, "notes_on_the_results": {"notes": ["The plasma frequency is 1.17 eV in the ab plane and 1.36 along c, with a root mean square of 1.23. On their own k-mesh, these sums have 0.21 states per eV and atom at the Fermi level.", "The resistivity times λ is 129 × 10⁻¹⁶ Ω m² in the ab plane and 78.6 along c, with a harmonic mean of 106.", "In this method it has few carriers, whose number rests on a slight overlap of the bands, so these figures are only rough."]}, "run_times": {"this_property": ["r²SCAN single point with band energies, 2 runs (6 atoms, 294 k-points): 14 s (bands at 48 k-points) and 14 s (bands at 95 k-points) on 4 vCPUs (Intel Xeon).", "r²SCAN single point with band energies, 5 runs (6 atoms, 294 k-points): from 4 s to 13 s (both of those: bands at 320 k-points) on 16 vCPUs, summing to 41 s.", "BoltzTraP2, band interpolation and Boltzmann transport, 4 runs (6 atoms): from 2 s (4 bands, 48 irreducible k-points) to 4 s (5 bands, 560 irreducible k-points) on 4 vCPUs (AMD EPYC), summing to 10 s.", "Together these used 13 vCPU-minutes."]}}